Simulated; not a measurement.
{"formula": "La2CoGaC", "space_group": "P4/mmm", "property": "magnetic moments under pressure", "method": {"name": "r²SCAN, from cells of slightly less and more volume with the shape and atoms relaxed, at 0 K", "program": "dft", "known_error": "In our tests of r²SCAN on three strongly magnetic metals, the net moment's fall with pressure was within 12% of the measured one in two of them, but three times too small in YFe₂, and in 29 crystals whose d ln m/d ln V was 1 or more, another meta-GGA found no magnetic order in half, and typically differed by a factor of two in the rest."}, "notes": ["The remaining notes are on the crystal's structure and ground state.", "r²SCAN puts the magnetic metals Cr, Fe and Co too low in energy beside many of their compounds, so one that has been made can seem unstable, most of all where that element is among its competing phases.", "r²SCAN can give a metal moments that are too large, or that the real one lacks, and can choose the wrong order."], "structure": {"cell": {"a": 5.416, "c": 3.653}, "sites": [["La", "2e", 0, 0.5, 0.5], ["Co", "1a", 0, 0, 0], ["Ga", "1c", 0.5, 0.5, 0], ["C", "1b", 0, 0, 0.5]], "relaxed_in": "r²SCAN", "starting_structure": "a calculated one from the Alexandria database"}, "values": {"log_moment_slope_with_log_volume": 1.49, "hydrostatic_bulk_modulus_GPa": 81.1}, "ground_state": {"method": "r²SCAN", "program": "dft", "energy_above_hull_meV_per_atom": 66, "magnetic_order": "antiferromagnetic"}, "notes_on_the_results": {"notes": ["With 2% less and more volume (steps of 0.02 in ln V), and the shape and atoms relaxed, in the same magnetic order, the pressure changes by +1.69 and −1.55 GPa, which is a bulk modulus of 81.1 GPa. Each 1% of volume changes a by 0.38% and c by 0.25%.", "The integral of the spin density's size, which is 0.41 μB per atom, changes by −3.01% when squeezed and by +2.93% when stretched, so d ln m/d ln V is 1.49."]}, "run_times": {"this_property": ["r²SCAN relaxation in a fixed cell, 5 runs (10 atoms, 8×8×8 k-mesh, spin-polarised, 1 step): 16 to 31 s each on 16 vCPUs (Intel Xeon), summing to 1.9 min."]}}